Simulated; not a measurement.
{"formula": "Cu3TaTe2Se2", "space_group": "Cmm2", "property": "infrared spectrum", "method": {"name": "r²SCAN+rVV10, from the harmonic vibrations at Γ and the Born charges, with the response to a field in r²SCAN", "program": "dft", "known_error": "In our tests of r²SCAN on 200 measured infrared and Raman lines of 41 crystals, half of the frequencies were within 1.6% and nine in ten within 7%, soft ones worst, but no intensity was compared with a measurement."}, "notes": ["By symmetry, the optical modes are 3A2, seen in Raman spectra alone; and 6A1 + 6B1 + 6B2, seen in both Raman and infrared spectra.", "Only a few kinds of bond are examined in naming a mode's motion, so it may also stretch others.", "The lines are at their harmonic, transverse frequencies. Stability away from Γ wasn't calculated. Intensities are areas, averaged over directions and for a mole of the formula as it's written. A relative one has the largest as 100, and is null where symmetry forbids the line. Brackets give the direction of the field that is absorbed. Only the main shares of the kinetic energy are given.", "The values leave out spin–orbit coupling.", "The remaining notes are on the crystal's structure and ground state.", "r²SCAN+rVV10 puts Cu's and Ag's filled d levels too high, so such a compound's gap is typically 0.6 to 1.1 eV too narrow, and can close."], "values": {"infrared_active_lines": 18, "strongest_line_cm-1": 275, "its_intensity_km_per_mol": 58.8, "total_intensity_km_per_mol": 156, "highest_polar_longitudinal_frequency_cm-1": 279, "lines": [{"frequency_cm-1": 66, "symmetry": "B1 (∥ a)", "relative_intensity": 0, "raman_active": true, "kinetic_energy": "Te 51%, Cu 39%"}, {"frequency_cm-1": 69, "symmetry": "A2", "relative_intensity": null, "raman_active": true, "kinetic_energy": "Cu 45%, Te 39%, Se 16%"}, {"frequency_cm-1": 71, "symmetry": "B2 (∥ b)", "relative_intensity": 0, "raman_active": true, "kinetic_energy": "Cu 54%, Se 28%, Te 17%"}, {"frequency_cm-1": 106, "symmetry": "B2 (∥ b)", "relative_intensity": 5, "raman_active": true, "kinetic_energy": "Ta 40%, Se 29%, Te 18%"}, {"frequency_cm-1": 110, "symmetry": "B1 (∥ a)", "relative_intensity": 3, "raman_active": true, "kinetic_energy": "Te 36%, Cu 23%, Se 22%"}, {"frequency_cm-1": 110, "symmetry": "A1 (∥ c)", "relative_intensity": 3, "raman_active": true, "kinetic_energy": "Te 43%, Ta 30%, Se 16%"}, {"frequency_cm-1": 138, "symmetry": "B2 (∥ b)", "relative_intensity": 4, "raman_active": true, "kinetic_energy": "Cu 90%", "motion": "stretches Cu–Se"}, {"frequency_cm-1": 138, "symmetry": "A1 (∥ c)", "relative_intensity": 2, "raman_active": true, "kinetic_energy": "Cu 85%"}, {"frequency_cm-1": 139, "symmetry": "B1 (∥ a)", "relative_intensity": 2, "raman_active": true, "kinetic_energy": "Cu 82%, Ta 15%"}, {"frequency_cm-1": 150, "symmetry": "A2", "relative_intensity": null, "raman_active": true, "kinetic_energy": "Te 59%, Se 24%, Cu 17%"}, {"frequency_cm-1": 153, "symmetry": "A1 (∥ c)", "relative_intensity": 0, "raman_active": true, "kinetic_energy": "Te 50%, Se 38%"}, {"frequency_cm-1": 168, "symmetry": "B2 (∥ b)", "relative_intensity": 0, "raman_active": true, "kinetic_energy": "Cu 62%, Te 29%"}, {"frequency_cm-1": 174, "symmetry": "B1 (∥ a)", "relative_intensity": 0, "raman_active": true, "kinetic_energy": "Cu 62%, Te 31%"}, {"frequency_cm-1": 175, "symmetry": "A2", "relative_intensity": null, "raman_active": true, "kinetic_energy": "Se 60%, Cu 37%", "motion": "stretches Cu–Se"}, {"frequency_cm-1": 179, "symmetry": "B2 (∥ b)", "relative_intensity": 4, "raman_active": true, "kinetic_energy": "Cu 49%, Se 49%", "motion": "stretches Cu–Se"}, {"frequency_cm-1": 185, "symmetry": "A1 (∥ c)", "relative_intensity": 6, "raman_active": true, "kinetic_energy": "Cu 53%, Se 43%", "motion": "stretches Cu–Se"}, {"frequency_cm-1": 188, "symmetry": "B1 (∥ a)", "relative_intensity": 3, "raman_active": true, "kinetic_energy": "Cu 55%, Se 42%", "motion": "stretches Cu–Se"}, {"frequency_cm-1": 204, "symmetry": "A1 (∥ c)", "relative_intensity": 2, "raman_active": true, "kinetic_energy": "Te 63%, Se 21%"}, {"frequency_cm-1": 232, "symmetry": "B1 (∥ a)", "relative_intensity": 50, "raman_active": true, "kinetic_energy": "Te 44%, Ta 40%"}, {"frequency_cm-1": 266, "symmetry": "A1 (∥ c)", "relative_intensity": 78, "raman_active": true, "kinetic_energy": "Se 62%, Ta 28%", "motion": "stretches Ta–Se"}, {"frequency_cm-1": 275, "symmetry": "B2 (∥ b)", "relative_intensity": 100, "raman_active": true, "kinetic_energy": "Se 60%, Ta 33%", "motion": "stretches Ta–Se"}]}, "structure": {"cell": {"a": 8.081, "b": 8.254, "c": 5.738}, "sites": [["Cu", "2a", 0, 0, 0], ["Cu", "4c", 0.25, 0.25, 0.4886], ["Ta", "2a", 0, 0, 0.495], ["Te", "4d", 0.2685, 0, 0.7599], ["Se", "4e", 0, 0.2414, 0.2489]], "relaxed_in": "r²SCAN+rVV10", "starting_structure": "a calculated one from the Materials Project"}, "ground_state": {"method": "r²SCAN+rVV10", "program": "dft", "energy_above_hull_meV_per_atom": 2, "magnetic_order": "none"}, "notes_on_the_results": {"notes": ["The Born charges, as means over directions and each element's atoms, are 0.27 for Cu, 1.48 for Ta, −0.38 for Te and −0.76 for Se. A line's dipole needn't follow from the mean Born charges, since their principal values run from −1.36 to 0.12 for Te and from −1.78 to −0.22 for Se."]}, "run_times": {"this_property": ["r²SCAN+rVV10 finite-difference Γ-point phonons with their ground state (8 atoms, 96 k-points): 97 s on 16 vCPUs (Intel Xeon).", "r²SCAN DFPT permittivity and Born charges with their ground state (8 atoms, 96 k-points, further k-points of its own for the field's response): 26 s on 16 vCPUs (AMD EPYC).", "Together these used 33 vCPU-minutes."]}}